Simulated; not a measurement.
{"formula": "ZnCoPdO4", "space_group": "Imma", "property": "dielectric response", "method": {"name": "PBEsol+U (U = 3.32 eV on Co) perturbation theory, at 0 K", "program": "dft", "known_error": "In our tests of PBEsol on magnetic insulators, nearly all with a U, the electronic permittivity was typically 17% above the measured one (17 crystals, whose mean errors ran from 5 to 40%), and the static one typically 15% off, mostly too high, and at worst by about 43% (19, many measured at room temperature)."}, "notes": ["The remaining notes are on the crystal's structure and ground state.", "In our tests on oxides, the gap in r²SCAN with a U missed measured ones by 0.5 eV on average, and was about as often too wide as too narrow.", "r²SCAN+U can choose the wrong magnetic order, or give one to a crystal that really has none."], "structure": {"cell": {"a": 5.86, "b": 6.039, "c": 8.673}, "sites": [["Zn", "4e", 0, 0.25, 0.6458], ["Co", "4c", 0.25, 0.25, 0.25], ["Pd", "4a", 0, 0, 0], ["O", "8h", 0, 0.0177, 0.2311], ["O", "8i", 0.2296, 0.25, 0.0001]], "relaxed_in": "r²SCAN+U (U = 2.3 eV on Co)", "starting_structure": "a calculated one from the Alexandria database"}, "values": {"static_permittivity": null, "electronic_permittivity": null, "ionic_permittivity": null, "refractive_index": null, "principal_refractive_indices": null, "birefringence": null, "reflectance_below_the_gap": null, "electronic_polarisability_Å3_per_formula_unit": null, "static_permittivity_tensor": null, "electronic_permittivity_tensor": null, "born_charges_e": null, "infrared_active_frequencies_cm-1": null, "permittivity_that_each_adds": null, "other_optical_frequencies_cm-1": null, "highest_polar_longitudinal_frequency_cm-1": null}, "ground_state": {"method": "r²SCAN+U", "program": "dft", "energy_above_hull_meV_per_atom": 53, "magnetic_order": "antiferromagnetic"}, "notes_on_the_results": {"notes": ["No permittivity is given. In r²SCAN+U the gap is under 0.3 eV, so the crystal was relaxed again in PBEsol+U, with a U of 3.32 eV on Co. These results are for that crystal, and the structure that is given is the one from which it began. The new cell is 1.0% smaller. In PBEsol+U the crystal has no gap, so it screens a steady field completely."]}, "run_times": {"this_property": ["PBEsol+U single point, 2 runs (28 atoms, 32 k-points, spin-polarised): 55 to 76 s each on 4 vCPUs (Intel Xeon).", "PBEsol+U single point, 2 runs (28 atoms, spin-polarised): 28 s (144 k-points) and 54 s (300 k-points) on 16 vCPUs (AMD EPYC).", "PBEsol+U search for the lowest filling of the orbitals (28 atoms, 8 k-points, spin-polarised, light settings): 5.5 min on 4 vCPUs (Intel Xeon).", "PBEsol+U relaxation (28 atoms, 147 k-points, spin-polarised, 6 steps): 56 s on 16 vCPUs (Intel Xeon).", "PBEsol+U single point with band energies, 2 runs (28 atoms, 300 k-points, spin-polarised): 39 s (bands at 20 k-points) and 91 s (bands at 219 k-points) on 16 vCPUs (AMD EPYC).", "Together these used 1.7 vCPU-hours."]}}